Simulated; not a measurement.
{"formula": "Li3Fe(BO3)2", "space_group": "P-1", "property": "effective masses", "method": {"name": "r²SCAN+U without spin–orbit coupling or phonons, as the bare bands' conductivity masses, averaged over each edge's carriers at 300 K", "program": "The DFT code and BoltzTraP2 26.3.1"}, "notes": ["A carrier's mass is the harmonic mean over directions.", "The distance to the next band is the least at one k-point, among the states within 0.1 eV of the edge.", "The moments are held in their order, which a real crystal may have lost at 300 K. Another order, even of nearly the same energy, can halve or double a heavy mass.", "Values are capped at 50 mₑ. A heavier mass is only rough, and the interpolation's noise can make it far too light.", "These masses can depend strongly on the U, and with the same U two codes differed by a quarter in one of our tests. Real carriers in such a crystal may hop as small polarons, which are left out.", "The remaining notes are on the crystal's structure and ground state.", "In our tests on oxides, the gap in r²SCAN with a U missed measured ones by 0.5 eV on average, and was about as often too wide as too narrow.", "r²SCAN+U can choose the wrong magnetic order, or give one to a crystal that really has none."], "caution": "Some of these results are doubtful; see the notes after them.", "values": {"electron_mass_mₑ": "over 50", "electron_masses_by_direction_mₑ": {"at 32° from [1−1−1]": "over 50", "at 21° from [01−1]": "over 50", "at 13° from [111]": "over 50"}, "electron_density_of_states_mass_mₑ": 34, "effective_density_of_conduction_states_at_300_K_per_cm3": 5e+21, "distance_to_the_next_conduction_band_of_its_spin_eV": 0.0, "hole_mass_mₑ": 17, "hole_masses_by_direction_mₑ": {"at 9° from [1−10]": 7.7, "at 24° from [11−1]": 30, "at 17° from c": "over 50"}, "hole_density_of_states_mass_mₑ": 14, "effective_density_of_valence_states_at_300_K_per_cm3": 1.3e+21, "distance_to_the_next_valence_band_of_its_spin_eV": 0.0}, "structure": {"cell": {"a": 4.983, "b": 6.218, "c": 7.898, "alpha": 75.09, "beta": 89.48, "gamma": 89.63}, "sites": [["Li", "2i", 0.1684, 0.2587, 0.3894], ["Li", "2i", 0.1764, 0.9655, 0.7393], ["Li", "2i", 0.3223, 0.0973, 0.0736], ["Fe", "2i", 0.3511, 0.4476, 0.7312], ["B", "2i", 0.1642, 0.6773, 0.0865], ["B", "2i", 0.3363, 0.8312, 0.4277], ["O", "2i", 0.115, 0.3211, 0.9117], ["O", "2i", 0.2034, 0.9913, 0.3129], ["O", "2i", 0.2192, 0.7206, 0.5878], ["O", "2i", 0.2889, 0.5155, 0.2187], ["O", "2i", 0.3044, 0.8305, 0.968], ["O", "2i", 0.3953, 0.2262, 0.6006]], "relaxed_in": "r²SCAN+U (U = 2.5 eV on Fe)", "starting_structure": "a calculated one from the Alexandria database"}, "ground_state": {"method": "r²SCAN+U", "program": "dft", "energy_above_hull_meV_per_atom": 30, "magnetic_order": "antiferromagnetic"}, "notes_on_the_results": {"notes": ["Electrons: 170 mₑ at 32° from [1−1−1], 600 at 21° from [01−1] and 1400 at 13° from [111], with a harmonic mean of 360. Their density-of-states mass, with all bands and valleys, is 34.0 mₑ. At the edge's own wavevector, the next band of its spin lies 0.02 eV higher. Among the states within 0.1 eV of the edge, that vertical distance falls to zero.", "Holes: 7.67 mₑ at 9° from [1−10], 30.0 at 24° from [11−1] and 85 at 17° from c, with a harmonic mean of 17.1. Their density-of-states mass, with all bands and valleys, is 13.9 mₑ. At the edge's own wavevector, the next band of its spin lies 0.08 eV lower. Among the states within 0.1 eV of the edge, that vertical distance falls to zero.", "The magnetic cell is twice as large as the crystal's primitive cell. That folds the bands, so the next band can be the same one, brought from another wavevector.", "The remaining notes are on the crystal's structure and ground state.", "Another structure of this formula, one from the Materials Project in space group P2_1/c, lies 20 meV per atom below the crystal."], "on_the_method": {"known_error": "We have no test on magnets or on bands as narrow as its electrons' and holes', whose masses depend strongly on the functional and the U, and whose real carriers often hop as small polarons."}}, "run_times": {"this_property": ["r²SCAN+U single point with band energies, 5 runs (48 atoms, 90 k-points, spin-polarised): from 18 s (bands at 1 k-point) to 4.7 min (bands at 320 k-points) on 16 vCPUs, summing to 9.9 min.", "BoltzTraP2, band interpolation and Boltzmann transport (48 atoms, 32 bands, 302 irreducible k-points): 10 s on 4 vCPUs (AMD EPYC).", "Together these used 2.7 vCPU-hours."]}}